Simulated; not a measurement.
{"formula": "LaYMg14", "space_group": "Amm2", "property": "electric field gradients and quadrupole couplings", "method": {"name": "r²SCAN", "program": "dft", "known_error": "In our tests on 74 crystals, 83 quadrupole couplings of various elements lay typically 10% from the measured ones, and within 25% four times in five, though small ones can be far off."}, "notes": ["The gradients are for atoms at rest. Vzz is the tensor's principal value of largest size. A coupling is the size of eQVzz/h, for the isotope's tabulated quadrupole moment Q (Stone, IAEA, INDC(NDS)-0833, 2021). A site's number counts its element's sites in the structure's order."], "caution": "Some of these results are doubtful; see the notes after them.", "structure": {"cell": {"a": 10.459, "b": 7.049, "c": 10.718}, "sites": [["La", "2a", 0, 0, 0], ["Y", "2a", 0, 0, 0.4974], ["Mg", "2b", 0.5, 0, 0.4257], ["Mg", "2b", 0.5, 0, 0.9263], ["Mg", "4c", 0.2457, 0, 0.7411], ["Mg", "4c", 0.2463, 0, 0.2452], ["Mg", "4d", 0, 0.249, 0.7499], ["Mg", "4e", 0.5, 0.249, 0.6827], ["Mg", "8f", 0.2683, 0.2492, 0.4913]], "relaxed_in": "r²SCAN", "starting_structure": "a calculated one from the Alexandria database"}, "values": {"sites": {"La": {"Vzz_1e21_V_per_m2": 5.61, "asymmetry": 0.38, "Vzz_axis": "along b (towards a neighbouring Y)", "isotope": "139La", "quadrupole_coupling_size_MHz": 27.9, "highest_NQR_line_MHz": 5.89}, "Y": {"Vzz_1e21_V_per_m2": -2.77, "asymmetry": 0.19}, "Mg1": {"Vzz_1e21_V_per_m2": 0.05, "asymmetry": 0.91, "isotope": "25Mg", "quadrupole_coupling_size_MHz": 0.242, "highest_NQR_line_MHz": 0.065}, "Mg2": {"Vzz_1e21_V_per_m2": 0.18, "asymmetry": 0.45, "isotope": "25Mg", "quadrupole_coupling_size_MHz": 0.862, "highest_NQR_line_MHz": 0.249}, "Mg3": {"Vzz_1e21_V_per_m2": 0.74, "asymmetry": 0.2, "isotope": "25Mg", "quadrupole_coupling_size_MHz": 3.58, "highest_NQR_line_MHz": 1.07}, "Mg4": {"Vzz_1e21_V_per_m2": 0.74, "asymmetry": 0.61, "isotope": "25Mg", "quadrupole_coupling_size_MHz": 3.56, "highest_NQR_line_MHz": 1.0}, "Mg5": {"Vzz_1e21_V_per_m2": -0.73, "asymmetry": 0.49, "isotope": "25Mg", "quadrupole_coupling_size_MHz": 3.51, "highest_NQR_line_MHz": 1.01}, "Mg6": {"Vzz_1e21_V_per_m2": 0.32, "asymmetry": 0.7, "isotope": "25Mg", "quadrupole_coupling_size_MHz": 1.53, "highest_NQR_line_MHz": 0.427}, "Mg7": {"Vzz_1e21_V_per_m2": -0.24, "asymmetry": 0.32, "isotope": "25Mg", "quadrupole_coupling_size_MHz": 1.16, "highest_NQR_line_MHz": 0.341}}}, "ground_state": {"method": "r²SCAN", "program": "dft", "energy_above_hull_meV_per_atom": 99, "magnetic_order": "none"}, "notes_on_the_results": {"notes": ["At La, a coarser mesh of k-points changes the gradient by 12%.", "At Y, Mg1, Mg2, Mg3, Mg4, Mg5, Mg6 and Mg7, a coarser mesh of k-points may change the gradient by up to a quarter, or by 0.04 × 10²¹ V/m² where it is small.", "Where the asymmetry is near 1, Vzz's sign and axis say little.", "The remaining notes are on the crystal's structure and ground state.", "Started from a learned potential's guess instead, DFT relaxes the crystal into another form, with space group P4/mmm and 24.36 Å³ per atom, which is 56 meV per atom lower, and which the energy above the hull doesn't count."]}, "run_times": {"this_property": ["r²SCAN single point with electric field gradients, 2 runs (16 atoms): 12 s (256 k-points) and 35 s (500 k-points) on 16 vCPUs."]}}